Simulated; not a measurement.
{"formula": "SrZn2As2", "space_group": "Pnma", "property": "band gap", "method": {"name": "HSE06, without phonons or spin–orbit coupling, but for the values that name the coupling", "program": "dft", "known_error": "In our tests on 150 semiconductors to which it gave 1 to 4 eV, HSE06 missed the measured gap by 0.3 eV on average, and was up to about 1 eV too narrow in ionic ones."}, "notes": ["In our tests on 16 gaps under 4 eV, HSE06 with the coupling was 0.2 eV narrower than measured on average, and it can be 1 eV narrower in an ionic crystal."], "values": {"band_gap_eV": 1.11, "gap_type": "direct", "valence_top_at": "Γ", "conduction_bottom_at": "Γ", "least_direct_gap_eV": 1.11, "band_gap_with_spin_orbit_eV": 1.02}, "structure": {"cell": {"a": 9.914, "b": 4.135, "c": 10.708}, "sites": [["Sr", "4c", 0.2497, 0.25, 0.1824], ["Zn", "4c", 0.4089, 0.25, 0.4508], ["Zn", "4c", 0.4459, 0.25, 0.8897], ["As", "4c", 0.0207, 0.25, 0.8319], ["As", "4c", 0.1599, 0.25, 0.4687]], "relaxed_in": "r²SCAN", "starting_structure": "a calculated one from the Alexandria database"}, "ground_state": {"method": "r²SCAN", "program": "dft", "energy_above_hull_meV_per_atom": 29, "band_gap_eV": 0.86, "magnetic_order": "none"}, "notes_on_the_results": {"notes": ["The gap with spin–orbit coupling is HSE06's, less the 0.09 eV that the coupling takes from the gap in r²SCAN on this structure.", "The remaining notes are on the crystal's structure and ground state.", "The crystal lies 29 meV per atom above another structure of this formula, one from the Materials Project in space group P-3m1."]}, "run_times": {"this_property": ["HSE06 single point with band energies (20 atoms, 63 k-points, bands at 4 k-points): 40 s on 32 vCPUs (AMD EPYC).", "r²SCAN+SOC single point with band energies (20 atoms, 40 k-points, with a search for the band edges over many further k-points): 35 s on 16 vCPUs (AMD EPYC).", "Together these used 31 vCPU-minutes.", "Of these, the runs added for a study of the band edges with spin–orbit coupling (methods run: r²SCAN+SOC) used 9.3 vCPU-minutes.", "A calculation may also rest on runs that weren't added for it."]}}